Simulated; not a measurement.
{"property": "capture of carriers at a defect's level", "host": "monoclinic HfO₂", "formula": "HfO2", "space_group": "P2_1/c", "defect": "In on a site of Hf next to N on a site of O", "symbol": "In_Hf–N_O", "level": "(+3/+2)", "lies_on": "site 2 of O's 2 kinds (3 Hf at a mean 2.08 Å in the crystal)", "method": "Every value is calculated by DFT, and not measured, in our plane-wave PAW DFT code. Each is under its method's name: the screened hybrid HSE06; DD-r²SCAN, which is r²SCAN with a share of 1/ε∞ = 0.22 of unscreened exact exchange; the middle-range hybrid HISS; or plain r²SCAN, whose gap is too narrow. The cell has 144 sites, on r²SCAN's lattice, with one mean-value k-point and smooth cutoffs centred on 510 eV (HSE06 and HISS) and 540 eV (DD-r²SCAN and r²SCAN). Each charge's start came from a search of many sites, shapes and spins in r²SCAN and HSE06, on an earlier build. HSE06 relaxed those starts. To find two states that a downhill path joins, one charge's structure is then given the other charge and relaxed. Each method relaxed both states at those spins, and followed each along the line through the minima, with closed shells kept unpolarised. Lower electronic states were searched for at both minima's structures, and not at the other points. The points take a looser SCF tolerance than the default, which moved a test's energy by under 0.2 meV. Where the carrier leaves its orbital on the defect, the difference of the two curves is extended as a straight line. Levels have Kumagai and Oba's correction (Phys. Rev. B 89, 195205), and count from that method's own band edges. The ions beyond the cell are added, as a second vibration that a point charge displaces, to the relaxation energies, Huang–Rhys factors, light, barriers and cross-sections. Cross-sections follow Alkauskas, Yan and Van de Walle (Phys. Rev. B 90, 075202), on each method's anharmonic curves. All take HSE06's electron–phonon coupling with the bands within 26 meV of the edge, uncorrected for the cell's charge, and a point charge's Sommerfeld factor at HSE06's harmonic mean mass. That analysis is by our own code. There is no spin–orbit coupling, dispersion term, vibrational entropy or narrowing of the gap by vibrations.", "lab_check": {"result": "This kind missed most of the marks that were set before it was compared with measurements. Only its levels passed. The figures are HSE06's, mostly for Si, Ge and GaN, and no gate oxide or silicon nitride was checked.", "levels": "Passed in HSE06 and DD-r²SCAN, and missed in the other two. 55 of 57 were found, and missed by 0.13 eV on average (10% of the gap), and by up to 0.67. DD-r²SCAN's missed by 0.13, HISS's by 0.18 and r²SCAN's by 0.28. Differences within a host missed by 0.14 eV, which is 90% of their mean size, though those over 0.2 eV had the right sign in 93% of pairs. The only three in oxides (Ga₂O₃ and ZnO) were all about 0.4 eV too shallow (34 to 71% of their depth). HSE06's gaps of GaN and AlN are 8% too narrow, and the other hybrids' 5 to 16% too wide. Oxides' gaps may be further off.", "relaxation_energies": "Missed. 20 were too large by 0.17 eV on average (53% of the measured mean), as an offset and not a factor, and the other hybrids' were larger still. In GaN about 0.07 eV of that comes from how the measured ones are defined. Changes within a host were good to 28%, and those over 0.1 eV had the right sign in 96% of pairs. Ten phonon energies were 37% too low, largely as they leave out the ions beyond the cell.", "light": "Missed. All 16 energies were too low, by 0.45 eV on average (17%; DD-r²SCAN's missed by 12% and HISS's by 11%) and by up to 1.3 in ZnO, though changes over 0.2 eV within a host all had the right sign. Ten widths in GaN were within 11% on average, but their order was unreliable.", "cross_sections": "Missed badly. 30 of 44 got a value. The 16 that release under three times their relaxation energy were off by a median factor of 10, and by up to 10⁵. The other 14 were off by a median factor of about 6,000, and by up to 10¹⁰ or more, nearly all too low, as were all 7 at attractive centres.", "barriers": "Missed. The cross-sections' own had a value for only 11, which missed by 0.02 eV on average, or as much as their size. Of the 16 classical barriers on the curves, 8 were under 0.1 eV, and the rest were 0.12 to 2.3 eV. So a high barrier or a small cross-section here doesn't show that the real capture is slow."}, "known_error": "A random sample, of 69 levels of 25 defects, was repeated in HSE06 in a cell about twice as large, at one k-point. In gaps over 2 eV the levels moved by 0.3% of the gap on average, the relaxation energies by 1.5% of their mean and the barriers by 5% of theirs. In narrower gaps those were 1.3%, 7% and 27%, the last mostly in a few cases. Cross-sections typically moved under twofold, but at worst by over 10⁵ (in Ge). By the later, fuller set of those repeats, about one in nine distances between the minima, and one in seven Huang–Rhys factors, moved by 10% or more. Searching 26 crossings in all coordinates changed their barriers by about 20% of their mean, and lowered 5 by over 0.1 eV. In a small cell, VASP's HSE06 repeated 172 sums of the two relaxation energies to 0.3% of their mean in the wider gaps, and to 0.5% in the narrower. In one more it ended in another electronic state, and was 55% higher. A barrier that rests on an extended curve is rough. Searching 61 defects again, with three times the random moves, found a lower state at 7 of their 183 stable charges (4%).", "definitions": "Q is the mass-weighted distance along the straight line from the higher charge's minimum (x = 0) to the lower's (x = 1). A charge's relaxation energy is its energy at the other's structure above its own minimum. Its phonon energy is from the cell's curvature along Q about that minimum, and its Huang–Rhys factor counts the phonons in its relaxation. A barrier on the curves is the least classical energy at which the two states meet, with the carrier at its band's edge. Tunnelling or a crossing off the line can make a real activation energy far lower, and a repulsive centre's field adds to it. Marcus's is (released − λ)²/4λ, for the mean relaxation energy λ, where the two are within twofold. A capture is inverted if it releases more than the final charge's relaxation energy. Light's energies are vertical ones, between the level and that band's edge. They're given where they lie in the gap and both charges keep the carrier on the defect, and don't show that it glows. A width is at half height, for a Gaussian. It takes one vibration along the line for all those in the cell, and so is narrower than they would give wherever soft and stiff ones both take part. A cross-section is for direct capture by many phonons alone, into one final structure, and is the coefficient over √(3kT/m), with the density-of-states mass. It leaves out capture through excited or hydrogen-like states, other vibrations, Auger capture and light, so a real one can be far larger. The carrier is taken to be in its band, though many oxides trap holes by themselves. A host's atom between the sites, with an empty site beside it, has sometimes just swung aside by about 1 Å, with its bonds whole. A small v is a vacancy.", "notes_with_values_in_HSE06_unless_they_name_another_method": ["In this host HSE06 traps a hole with no defect, about 0.11 eV from its band's edge. So a defect binds one only by as much as its level is deeper than that.", "Some of these results are doubtful; see the notes after them."], "band_gap_eV": {"HSE06": 5.72, "DD-r²SCAN": 6.58, "HISS": 6.58, "r²SCAN": 4.59}, "level_above_valence_band_eV": {"HSE06": 1.46, "DD-r²SCAN": 1.9, "HISS": 1.98, "r²SCAN": 0.7}, "distance_between_the_minima_u½Å": {"HSE06": 2.87, "DD-r²SCAN": 2.87, "HISS": 2.89, "r²SCAN": 2.78}, "longest_move_of_an_atom_Å": {"HSE06": 0.16, "DD-r²SCAN": 0.17, "HISS": 0.16, "r²SCAN": 0.16}, "part_of_each_relaxation_energy_from_ions_beyond_the_cell_eV": 0.28, "states": [{"charge": 3, "net_spin_μB": 1, "structure_in_HSE06": "One In lies on a 7-fold site of Hf, with 6 O at 2.05 to 2.33 Å. One O lies between the sites, with 1 N at 1.31 Å, 5 O at 2.24 to 2.83 Å, 1 Hf at 2.26 Å and 1 In at 2.33 Å. One N lies between the sites, with 2 O at 1.31 to 1.36 Å and 2 Hf at 2.29 to 2.56 Å. The two empty sites are 2.79 Å apart.", "relaxation_is_a_rough_one_from_an_extended_curve_in": "r²SCAN", "relaxation_energy_eV": {"HSE06": 1.37, "DD-r²SCAN": 1.43, "HISS": 1.49, "r²SCAN": 1.21}, "phonon_energy_meV": {"HSE06": 35, "DD-r²SCAN": 36, "HISS": 36, "r²SCAN": 34}, "Huang_Rhys_factor": {"HSE06": 35.0, "DD-r²SCAN": 36.0, "HISS": 37.0, "r²SCAN": 31.0}}, {"charge": 2, "net_spin_μB": 0, "structure_in_HSE06": "One In lies on a 7-fold site of Hf, with 6 O at 2.06 to 2.23 Å. One O lies between the sites, with 1 N at 1.42 Å, 1 Hf at 2.20 Å, 1 In at 2.23 Å and 5 O at 2.36 to 2.83 Å. One N lies 0.95 Å from a 3-fold site of O, with 2 O at 1.42 to 1.47 Å and 2 Hf at 2.17 to 2.37 Å. A 3-fold site of O is empty, 2.17 Å from the In, 1.09 Å from the O and 2.48 Å from the N.", "relaxation_energy_eV": {"HSE06": 1.37, "DD-r²SCAN": 1.43, "HISS": 1.48, "r²SCAN": 1.28}, "phonon_energy_meV": {"HSE06": 33, "DD-r²SCAN": 34, "HISS": 34, "r²SCAN": 32}, "Huang_Rhys_factor": {"HSE06": 36.0, "DD-r²SCAN": 37.0, "HISS": 38.0, "r²SCAN": 34.0}}], "electron_capture": {"reaction": "In_Hf–N_O(+3) + e⁻ → In_Hf–N_O(+2)", "centre": "attractive", "energy_released_eV": {"HSE06": 4.26, "DD-r²SCAN": 4.68, "HISS": 4.6, "r²SCAN": 3.89}, "Marcus's_barrier_eV": {"HSE06": 1.52, "DD-r²SCAN": 1.85, "HISS": 1.63, "r²SCAN": 1.4}, "emitted_light_eV": {"HSE06": 2.89, "DD-r²SCAN": 3.25, "HISS": 3.12, "r²SCAN": 2.61}, "its_width_at_0_K_eV": {"HSE06": 0.57, "DD-r²SCAN": 0.58, "HISS": 0.6, "r²SCAN": 0.56}, "absorbed_light_that_frees_the_carrier_eV": {"HSE06": 5.62, "DD-r²SCAN": 6.11, "HISS": 6.09}, "doubts_on_the_cross_section": "In HSE06 the capture releases over three times its relaxation energy, where one vibration gives far too little, and other routes usually take over. An attractive centre often captures much faster through its hydrogen-like states.", "direct_multiphonon_cross_section_at_300_K_cm²": {"HSE06": "under 1e-24", "DD-r²SCAN": "under 1e-24", "HISS": "under 1e-24", "r²SCAN": "under 1e-24"}, "in_HSE06": {"coupling_eV_per_u½Å": 0.0057, "coupling_taken_at": "In_Hf–N_O(+2)", "Sommerfeld_factor_at_300_K": 31.0}}, "hole_capture": {"reaction": "In_Hf–N_O(+2) + h⁺ → In_Hf–N_O(+3)", "centre": "repulsive", "energy_released_eV": {"HSE06": 1.46, "DD-r²SCAN": 1.9, "HISS": 1.98, "r²SCAN": 0.7}, "barrier_rests_on_an_extended_curve_in": "HSE06 and r²SCAN", "barrier_on_the_curves_eV": {"HSE06": 0.0, "DD-r²SCAN": 0.04, "HISS": 0.04, "r²SCAN": 0.06}, "Marcus's_barrier_eV": {"HSE06": 0.0, "DD-r²SCAN": 0.04, "HISS": 0.04, "r²SCAN": 0.06}, "emitted_light_eV": {"HSE06": 0.09, "DD-r²SCAN": 0.47, "HISS": 0.49}, "absorbed_light_that_frees_the_carrier_eV": {"HSE06": 2.83, "DD-r²SCAN": 3.33, "HISS": 3.45, "r²SCAN": 1.98}, "no_cross_section": "No usable electron–phonon coupling was obtained."}, "agreement_between_methods": {"the_level_lies": {"in the gap's lower half": "HSE06, DD-r²SCAN, HISS and r²SCAN"}, "the_lower_barrier_on_the_curves_is": {"the hole's": "HSE06, DD-r²SCAN, HISS and r²SCAN"}, "the_electron's_capture_is": {"inverted": "HSE06, DD-r²SCAN, HISS and r²SCAN"}, "the_hole's_capture_is": {"inverted": "HSE06, DD-r²SCAN and HISS", "not inverted": "r²SCAN"}, "range_of_λ_among_the_hybrids_as_percent_of_its_mean": 8}, "atoms_in_HSE06": {"orbital_that_takes_the_carrier": "By Löwdin's projections at x = 0.5 and one k-point, which can make like atoms differ, it has 43% on N1 (mostly p), 22% on O1 (mostly p), 12% on O2 (mostly p) and 7% on Hf3 (mostly d), and 1% on the half of the atoms that is furthest from the defect.", "bonds_and_near_distances_that_change_most_Å_from_+3_to_+2": ["Hf1–N1 2.555 → 2.374", "Hf5–O2 2.571 → 2.424", "Hf3–N1 2.294 → 2.173", "O1–O2 2.25 → 2.36", "Hf3–O1 3.043 → 2.929", "O1–N1 1.311 → 1.422", "O2–N1 1.359 → 1.469"], "columns": "atom | place at x = 0, in Å from the defect's middle | move to x = 1, in Å | moments at x = 0 and 1, in μB | Bader charges likewise", "nearest_atoms": ["In1 | -0.93 -1.25 -0.69 | 0.02 0.05 0.00 | 0.01 0.00 | 2.02 2.02", "O1 | 0.32 0.67 -0.27 | -0.02 -0.04 0.00 | 0.23 0.00 | -0.77 -0.90", "N1 | 0.38 0.53 1.03 | -0.01 -0.13 0.10 | 0.45 0.00 | 0.09 -0.28", "O2 | 0.58 1.69 1.71 | 0.01 -0.02 0.11 | 0.15 0.00 | -0.85 -0.95", "O3 | 0.93 -2.03 -0.27 | -0.01 -0.03 -0.01 | 0.00 0.00 | -1.33 -1.33", "O4 | -1.57 -2.59 -2.12 | 0.01 0.02 0.01 | 0.00 0.00 | -1.37 -1.38", "O5 | -1.97 -2.67 0.58 | 0.01 0.02 0.00 | 0.00 0.00 | -1.38 -1.39", "O6 | -1.79 0.02 -2.25 | -0.03 0.01 -0.03 | 0.00 0.00 | -1.39 -1.39", "Hf1 | 1.77 -1.54 1.56 | -0.03 0.05 -0.01 | 0.03 0.00 | 2.74 2.74", "O7 | -2.34 0.01 0.45 | -0.04 0.01 -0.03 | 0.00 0.00 | -1.39 -1.38", "Hf2 | 2.22 1.62 -1.04 | -0.07 -0.05 0.04 | 0.02 0.00 | 2.76 2.77", "Hf3 | -1.59 1.13 2.06 | 0.09 -0.01 -0.07 | 0.06 0.00 | 2.71 2.70", "Hf4 | -0.47 1.18 -3.38 | -0.01 0.00 0.00 | 0.00 0.00 | 2.75 2.75", "O8 | 1.28 2.08 -2.85 | -0.02 -0.01 0.01 | 0.00 0.00 | -1.37 -1.37", "Hf5 | 1.22 1.42 4.19 | -0.01 0.00 -0.03 | 0.00 0.00 | 2.77 2.77"]}, "curves_in_HSE06": {"columns": "x | Q in u½Å | the cell's energy in eV above its own minimum, of In_Hf–N_O(+3) | of In_Hf–N_O(+2). Brackets mark a point that the curve leaves out, as one charge's electrons are changing their state there or before it, and a dash one that wasn't obtained.", "points": ["-1.40 | -4.03 | 2.612 | 6.358", "-1.05 | -3.00 | 1.412 | 4.611", "-0.70 | -2.01 | 0.611 | 3.164", "-0.35 | -1.00 | 0.149 | 1.986", "0.00 | 0.00 | 0.000 | 1.084", "0.25 | 0.72 | 0.073 | 0.607", "0.50 | 1.44 | 0.284 | 0.268", "0.75 | 2.16 | 0.626 | 0.067", "1.00 | 2.87 | 1.085 | 0.000", "1.36 | 3.91 | (1.893) | 0.138", "1.75 | 5.04 | (2.414) | 0.598", "2.16 | 6.20 | – | 1.398", "2.58 | 7.42 | – | 2.597"]}, "host_crystal": {"primitive_cell_Å": ["5.1136 0.0000 -0.0068", "0.0000 5.1816 0.0000", "-0.8647 0.0000 5.2237"], "supercell_matrix": [[-1, 2, -1], [1, 2, 1], [2, -1, -1]], "nearest_image_Å": 12.4, "means_over_directions_in_r²SCAN": {"optical_permittivity": 4.55, "static_permittivity": 17.6, "mean_longitudinal_optical_phonon_meV": 83}, "masses_of_one_band_and_valley_in_HSE06": {"electron": {"density_of_states": 1.6, "harmonic_mean": 1.3}, "hole": {"density_of_states": 3.1, "harmonic_mean": 2.7}}}, "notes_on_the_results": {"notes_with_values_in_HSE06_unless_they_name_another_method": ["This In_Hf–N_O(+3) lies 0.18 eV above the lowest that was found at that charge, and so is metastable. The level between the two charges' lowest states is at 1.65 eV from the valence band's edge.", "In In_Hf–N_O(+3), N has left its site.", "In_Hf–N_O(+2) is never the lowest charge (a negative U), by at least 0.03 eV: +3 and +1 are equal at 1.61 eV from the valence band's edge."]}, "run_times": ["HSE06 relaxation and search for lower electronic states in our DFT code, 4 runs (144 atoms): 32 to 42 s each on one H100.", "HSE06 in our DFT code: both charges' relaxations, the points of both curves, and the searches for lower electronic states (144 atoms): 217 s on one H100.", "HSE06 relaxation of the perfect supercell, and band edges in the primitive cell, in our DFT code (144 atoms): 19 s on one H200.", "HSE06 electron–phonon couplings with the band edges in our DFT code (144 atoms): 166 s on one H100.", "DD-r²SCAN in our DFT code: both charges' relaxations, the points of both curves, and the searches for lower electronic states (144 atoms): 287 s on one H100.", "DD-r²SCAN relaxation of the perfect supercell, and band edges in the primitive cell, in our DFT code (144 atoms): 17 s on one H200.", "HISS in our DFT code: both charges' relaxations, the points of both curves, and the searches for lower electronic states (144 atoms): 361 s on one H100.", "HISS relaxation of the perfect supercell, and band edges in the primitive cell, in our DFT code (144 atoms): 49 s on one H200.", "r²SCAN in our DFT code: both charges' relaxations, the points of both curves, and the searches for lower electronic states (144 atoms): 1,293 s on 32 vCPUs (AMD EPYC 9755).", "r²SCAN relaxation of the perfect supercell, and band edges in the primitive cell, in our DFT code (144 atoms): 20 s on 32 vCPUs (AMD EPYC)."]}